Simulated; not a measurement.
{"formula": "NaN2HO6", "space_group": "C2/c", "property": "effective masses", "method": {"name": "r²SCAN without spin–orbit coupling or phonons, as the bare bands' conductivity masses, averaged over each edge's carriers at 300 K", "program": "The DFT code and BoltzTraP2 26.3.1"}, "notes": ["A carrier's mass is the harmonic mean over directions.", "The distance to the next band is the least at one k-point, among the states within 0.1 eV of the edge.", "A density-of-states mass gives the effective density of states at 300 K, and can lie under the conductivity mass where a band isn't parabolic.", "Coordinates of k are in the reciprocal axes of the conventional cell.", "The remaining notes are on the crystal's structure and ground state.", "The gap in r²SCAN is typically 20 to 30% too narrow, by our tests."], "caution": "Some of these results are doubtful; see the notes after them.", "values": {"electron_mass_mₑ": 17, "electron_masses_by_direction_mₑ": {"along b": 10, "at 8° from c": 19, "at 8° from the normal to the bc plane": 43}, "electron_density_of_states_mass_mₑ": 20, "effective_density_of_conduction_states_at_300_K_per_cm3": 2.3e+21, "conduction_bottom_at": "zone-boundary point k = (0.5, 0.5, 0)", "distance_to_the_next_conduction_band_eV": 0.0, "hole_mass_mₑ": 17, "hole_masses_by_direction_mₑ": {"at 9° from c": 9.8, "at 9° from the normal to the bc plane": 20, "along b": 33}, "hole_density_of_states_mass_mₑ": 13, "effective_density_of_valence_states_at_300_K_per_cm3": 1.1e+21, "valence_top_at": "zone-boundary point k = (1, 0, 0)", "distance_to_the_next_valence_band_eV": 0.01}, "structure": {"cell": {"a": 10.496, "b": 7.831, "c": 7.132, "beta": 129.5}, "sites": [["Na", "4e", 0, 0.1776, 0.25], ["N", "8f", 0.2212, 0.4449, 0.8627], ["H", "4e", 0, 0.6556, 0.25], ["O", "8f", 0.1095, 0.3274, 0.7375], ["O", "8f", 0.1415, 0.0803, 0.0757], ["O", "8f", 0.1872, 0.4238, 0.418]], "relaxed_in": "r²SCAN", "starting_structure": "a calculated one from the Alexandria database"}, "ground_state": {"method": "r²SCAN", "program": "dft", "energy_above_hull_meV_per_atom": 25, "magnetic_order": "none"}, "notes_on_the_results": {"on_the_method": {"known_error": "We have no test on bands as narrow as its electrons' and holes', whose masses depend strongly on the functional, and whose real carriers often hop as small polarons."}}, "run_times": {"this_property": ["r²SCAN single point with band energies, 5 runs (20 atoms, 45 k-points): from 8 s (bands at 70 k-points) to 29 s (bands at 320 k-points) on 16 vCPUs (Intel Xeon), summing to 97 s.", "BoltzTraP2, band interpolation and Boltzmann transport (20 atoms, 6 bands, 418 irreducible k-points): 10 s on 4 vCPUs (Intel Xeon).", "Together these used 27 vCPU-minutes."]}}